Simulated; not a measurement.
{"formula": "HfZrO4", "space_group": "P4/nbm", "property": "relaxed structure and formation energy", "method": {"name": "r²SCAN", "program": "dft", "known_error": "On oxides and halides in our tests, it missed measured formation enthalpies by 0.07 eV per atom and volumes by 1% on average. Its competing phases and elements may have used any of our builds. Put on one zero, their energies agreed within 0.13 meV per atom in nine of ten, but about one magnetic run in fifty ended in another state."}, "notes": ["The values with spin–orbit coupling rest on a further run, with no atom moved. All the others leave it out.", "The hull is built from a list of measured and predicted phases of these elements, in the same method. Most of those were relaxed by a learned potential and then loosely by DFT, which in a few left the potential's cell as it was.", "In our tests the cohesive energies of 22 transition metals missed by 0.4 eV per atom on average, and a compound carries its elements' errors in proportion.", "The formation energy is relative to hcp Hf, ω-Zr (lower in r²SCAN than its usual form) and O₂ molecules.", "The gap in r²SCAN is typically 20 to 30% too narrow, by our tests."], "caution": "Some of these results are doubtful; see the notes after them.", "structure": {"origin_choice": 2, "cell": {"a": 5.111, "c": 5.081}, "sites": [["Hf", "2a", 0.25, 0.25, 0], ["Zr", "2d", 0.75, 0.25, 0.5], ["O", "8m", 0.0308, 0.9692, 0.243]], "relaxed_in": "r²SCAN", "before_relaxation": {"source": "a calculated one from the Alexandria database", "space_group": "P4/nbm", "origin_choice": 2, "cell": {"a": 5.147, "c": 5.122}, "sites": [["Hf", "2a", 0.25, 0.25, 0], ["Zr", "2d", 0.75, 0.25, 0.5], ["O", "8m", 0.0298, 0.9702, 0.2414]]}}, "values": {"formation_energy_eV_per_atom": -3.723, "energy_above_hull_meV_per_atom": 49, "cohesive_energy_eV_per_atom": 7.63, "band_gap_eV": 4.4, "gap_is_direct": false, "least_direct_gap_eV": 4.47, "density_g_per_cm3": 8.35, "volume_Å3_per_atom": 11.06, "magnetic_order": "none", "formation_energy_with_spin_orbit_eV_per_atom": -3.72, "band_gap_with_spin_orbit_eV": 4.4, "least_direct_gap_with_spin_orbit_eV": 4.46, "dimensions_of_bonding": 3, "is_polar": false, "nearest_neighbours_Å": {"Zr–O": 2.05, "Hf–O": 2.2}, "neighbours": {"Hf": "8 O at 2.20 Å [distorted HfO₈ cube]", "Zr": "8 O (4 at 2.05 and 4 at 2.41 Å) [distorted ZrO₈ cube]", "O": "2 Zr at 2.05 and 2.41 Å and 2 Hf at 2.20 Å"}, "shortest_distances_of_other_pairs_Å": {"Hf–Zr": 3.6, "Hf–Hf": 3.61, "Zr–Zr": 3.61}, "lowest_mixture_of_other_formulas": [{"formula": "HfO2", "space_group": "P2_1/c", "share_of_atoms": 0.5, "formation_energy_eV_per_atom": -3.802, "structure_is_from": "the Materials Project"}, {"formula": "ZrO2", "space_group": "P2_1/c", "share_of_atoms": 0.5, "formation_energy_eV_per_atom": -3.742, "structure_is_from": "the Materials Project"}], "energy_above_that_mixture_meV_per_atom": 49}, "notes_on_the_results": {"notes": ["A learned potential took the relaxation's first steps, and DFT finished it. Its relaxation looked for no distortion of lower symmetry, except any that an order of spins or orbitals brings. A separate calculation of its harmonic phonons, in the same method, gave an imaginary mode. That may mean that the crystal would distort at 0 K. These values are for the structure as given.", "Through its 8 O, Hf shares edges with 4 Hf and 8 Zr. Through its 8 O, Zr shares edges with 8 Hf and 4 Zr.", "Another structure of this formula, one from the Materials Project in space group I4_1md, lies 11 meV per atom below the crystal. That structure has a formation energy of −3.734 eV per atom and 11.2 Å³ per atom, and is listed with 24 atoms in its primitive cell. On its own mesh of k-points, that structure's gap is 4.8 eV in r²SCAN.", "No moments survive from a start with parallel spins.", "The band gap is indirect, from a point near k = (0.48, 0.05, 0.07) to Γ. The least direct gap lies at a point near k = (0.03, 0.03, 0). Here k is in the reciprocal axes of the conventional cell."]}, "run_times": {"relaxation_and_ground_state": ["The learned potential PET-MAD, first guess at the structure, which DFT may not use (12 atoms): 9 s on 4 vCPUs (Intel Xeon).", "r²SCAN single point, 3 runs (12 atoms): from 5 s (48 k-points) to 9 s (250 k-points) on 4 vCPUs (AMD EPYC), summing to 21 s.", "r²SCAN relaxation (12 atoms, 5×5×5 k-mesh, 5 steps): 10 s on 4 vCPUs (AMD EPYC).", "r²SCAN single point with band energies, 5 runs (12 atoms, 5×5×5 k-mesh): from 7 s (bands at 13 k-points) to 12 s (bands at 69 k-points) on 4 vCPUs (AMD EPYC), summing to 47 s.", "r²SCAN+SOC single point with band energies (12 atoms, 48 k-points, bands at 14 k-points): 23 s on 4 vCPUs (AMD EPYC).", "Together these used 7.3 vCPU-minutes."]}}